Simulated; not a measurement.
{"fragment": "HCl", "formula": "HCl", "face": "C49-TiSi₂(021)", "about": "Part of a network of reactions for the thermal atomic layer deposition of TiSi2 on itself. The slab was cut from the crystal at rev-vdW-DF2's lattice (a = 3.537, b = 13.585, c = 3.572 Å), and is 8.6 Å thick, with its lowest 56% of atoms held and Si outermost. In rev-vdW-DF2 it had the lowest surface energy, by only 0.1%, of 34 endings of 9 low-index faces that aren't polar, each in its smallest cell, at chemical potentials midway between those of the film's equilibria with its two neighbouring solids. In rev-vdW-DF2's tests of this slab with Cl, CO and an adatom, a finer k-mesh than the energies' moved an energy of adsorption by up to 0.010 eV (0.7%), a wider cell (where the site was the same) by 0.01 eV (0.8%), and more held layers by 0.04 eV (3.3%), where the percentages are of those energies' mean size. By rev-vdW-DF2's static energies this ending would take up more Si even at the film's Si-poor limit, so a lone fragment here binds to a face that would probably be partly covered. The solid TiSi2 of a cycle's reactions is the usual form, against which this one's static energy is -0.015 eV an atom in rev-vdW-DF2. The film is taken to be this form of the crystal, though it may grow in another, or be amorphous.", "method": "Plane-wave PAW DFT. rev-vdW-DF2 made the structures and vibrations, from starts that learned potentials proposed, and r²SCAN+rVV10, optB88-vdW and RPBE are single points on those structures. optB88-vdW is close kin to rev-vdW-DF2, so their agreement shows little, and RPBE has no dispersion, so it binds large fragments too weakly. A star marks what is adsorbed. Each fragment is alone in its cell on a clean face, where a film that grows is crowded and rough. Energies are electronic, with no zero-point energy unless they say so. The slab is Ti30Si60, with its lowest 50 atoms held, in a cell of 1.36 nm² by 25 Å, with a dipole correction. Its k-mesh is 2×2 shifted for structures and 3×3 for energies, which are extrapolated from a Gaussian smearing of 0.2 eV. Each energy had a search for lower electronic states. rev-vdW-DF2's also tested for a magnet, and the other methods have spin only where it found one. Free molecules and solids were relaxed in rev-vdW-DF2 too, in cells and meshes of their own, and each method has one cutoff for them and the slab. Atoms count as bonded within 1.22 times the sum of their covalent radii plus 0.1 Å, and hollows of different stacking aren't told apart. Wavenumbers are with the slab held still, so by the reduced mass the stretch of a bond to one of its atoms is too low, by up to about half where that atom is much the lighter.", "search": "The learned potential PET-MAD relaxed 32 starts, which were made by docking it at random sites. It then tried 16 changes to the lowest. Another learned potential relaxed 48 more starts. DFT relaxed 5 of the proposed structures.", "known_errors": ["Against 9 binding energies of H, O and small molecules on Ru, Rh and Ir, derived from measurements, the mean absolute error was 0.33 eV (29% of the mean size) in rev-vdW-DF2, 0.49 (43%) in r²SCAN+rVV10, 0.33 (29%) in optB88-vdW and 0.29 (25%) in RPBE. In rev-vdW-DF2, all of them were too strong. RPBE's error is mostly that of NH₃ and two alkanes, which it binds too weakly or not at all. In rev-vdW-DF2, 7 differences between them of over 0.2 eV (0.61 on average) were 25% off, and 100% had the right sign. So rev-vdW-DF2 missed our pass mark (0.2 eV and 25%, with differences under 50% off and 85% right in sign). Trends between faces are barely tested. No measured case had a halogen, a precursor or a large ligand, or was on Mo or a compound.", "A random 75 early fragments were searched again, about three times as hard and from another seed. In rev-vdW-DF2 that found a state over 0.1 eV lower (3% of a mean formation energy) in 6 of them, by at most 0.8 eV. The larger ones among them had had about 50 to 65 starts on PET-MAD, where later ones have 112."], "first_starts_that_became_something_else_on_PET-MAD": {"Cl* + H*": 5}, "adsorption_energy_eV": {"reaction": "HCl(g) → HCl*", "rev-vdW-DF2": -0.25, "r²SCAN+rVV10": -0.24, "optB88-vdW": -0.28, "RPBE": -0.01, "range": "0.27 eV, 138% of their mean size (0.04 eV without RPBE)", "signs": "too near zero to tell"}, "desorption": {"about": "Whole, by detailed balance with an ideal gas, assuming that every collision sticks with no barrier, on 15 sites a nm². It may react sooner. The adsorbate's atoms vibrate harmonically on a rigid slab, with imaginary modes and those under 50 cm⁻¹ raised to that, which understates the entropy of what is loosely bound.", "°C": [200, 300, 400], "rev-vdW-DF2_zero_point_change_on_adsorbing_eV": 0.02, "free_energy_of_adsorption_at_10_Pa_eV": {"rev-vdW-DF2": [0.73, 0.92, 1.12], "r²SCAN+rVV10": [0.73, 0.93, 1.12], "optB88-vdW": [0.7, 0.89, 1.09]}, "log10_rate_constant_per_s": {"rev-vdW-DF2": [11.9, 12.2, 12.4], "r²SCAN+rVV10": [11.9, 12.2, 12.5], "optB88-vdW": [11.5, 11.9, 12.2], "range": [0.4, 0.3, 0.3]}, "unbound_at_this_structure_or_too_weakly_bound_for_a_rate_in": ["RPBE"]}, "in_rev-vdW-DF2": {"bonded": "no bond to the slab", "bonds_to_the_slab_Å": "none, and the nearest contact is 2.44 Å", "own_bonds_Å": {"Cl1–H2": 1.33}, "bader_charge_e": -0.1, "bader_charges_e": {"Cl1": -0.35, "H2": 0.25}, "work_function_eV": {"clean": 4.95, "with_it": 5.26}, "largest_move_of_a_slab_atom_Å": 0.03, "wavenumbers_cm-1": "18 31 60 354 385 2332", "poses_and_their_eV_above_it_on_the_structures_mesh": [["no bond to the slab", 0.0], ["no bond to the slab", 0.03]], "structure_Å": "Cl1 0.00 0.00 2.88; H2 -0.45 -0.52 1.75"}, "run_times": ["a search for a fragment's poses with the learned potential PET-MAD (92 atoms): 270 s on 16 vCPUs (Intel Xeon).", "relaxations with a learned potential, and not DFT (92 atoms): 9 s on one shared H100.", "rev-vdW-DF2 relaxation of a slab, 6 runs (90 to 92 atoms): 52 to 413 s each on 16 vCPUs (AMD EPYC, Intel Xeon).", "rev-vdW-DF2 single point on a slab, with a search for lower electronic states, 3 runs (90 to 92 atoms): 31 to 745 s each on 16 vCPUs (AMD EPYC, Intel Xeon).", "r²SCAN+rVV10 single point on a slab, with a search for lower electronic states, 2 runs (90 to 92 atoms): 119 to 343 s each on 16 vCPUs (AMD EPYC, Intel Xeon).", "optB88-vdW single point on a slab, with a search for lower electronic states, 2 runs (90 to 92 atoms): 33 to 146 s each on 16 vCPUs (AMD EPYC).", "RPBE single point on a slab, with a search for lower electronic states, 2 runs (90 to 92 atoms): 35 to 44 s each on 16 vCPUs (AMD EPYC).", "rev-vdW-DF2 force constants of an adsorbate by finite differences in the DFT code (92 atoms): 281 s on 16 vCPUs (Intel Xeon)."]}